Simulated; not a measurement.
{"formula": "CsCu(SO4)2", "space_group": "P-1", "property": "refractive index and optical absorption", "method": {"name": "r²SCAN by independent particles, moved to HSE06's gap, without excitons, local fields, phonons or spin–orbit coupling", "program": "dft"}, "notes": ["Local fields, which are strong in a molecule or a molecular ion, would lower the index most along its bonds, and can halve the birefringence.", "The onsets share the error of HSE06's gap. In our one test on a compound with trivalent Cu, Ag or Au, the mixed-valent AgO, HSE06's gap was a few tenths of an eV narrower than the measured one, though it often overstates other metals' gaps between d levels.", "Coordinates of k are in the reciprocal axes of the conventional cell.", "The remaining notes are on the crystal's structure and ground state.", "In our tests on oxides and fluorides of Cu or Ag that is beyond divalent, the gap in r²SCAN was typically 45 to 65% narrower than HSE06's, which may itself be too wide."], "caution": "Some of these results are doubtful; see the notes after them.", "values": {"refractive_index_at_long_wavelengths": 2.04, "electronic_permittivity": 4.16, "refractive_index_at_589_nm": 2.65, "refractive_index_at_589_nm_by_polarisation": {"at 57° from b": 1.66, "at 39° from a": 2.8, "at 35° from b": 3.25}, "birefringence_at_long_wavelengths": 0.662, "birefringence_at_589_nm": 1.59, "abbe_number": null, "onset_of_direct_absorption_at_1_per_μm_eV": 2.24, "onset_above_band_gap_eV": 0.04, "onset_of_direct_absorption_at_10_per_μm_eV": 2.38, "direct_absorption_at_589_nm_per_μm": 0, "efficiency_of_an_ideal_solar_cell_0.5_μm_thick_by_direct_absorption_percent": 17.3}, "structure": {"cell": {"a": 4.334, "b": 5.15, "c": 9.213, "alpha": 70.51, "beta": 84.83, "gamma": 69.44}, "sites": [["Cs", "1a", 0, 0, 0], ["Cu", "1g", 0, 0.5, 0.5], ["S", "2i", 0.4067, 0.6623, 0.6931], ["O", "2i", 0.1976, 0.7162, 0.5567], ["O", "2i", 0.2465, 0.5384, 0.3239], ["O", "2i", 0.3027, 0.4999, 0.8386], ["O", "2i", 0.5968, 0.0508, 0.3155]], "relaxed_in": "r²SCAN", "starting_structure": "a calculated one from the Alexandria database"}, "ground_state": {"method": "r²SCAN", "program": "dft", "energy_above_hull_meV_per_atom": 30, "magnetic_order": "none"}, "notes_on_the_results": {"notes": ["The shift to HSE06's gap, of 1.06 eV, is probably set by d or f levels. It would then be false for the other transitions, and this spectrum far from the real one.", "Every transition is moved up by 1.06 eV, which makes the least direct gap 2.24 eV, as in HSE06. The band gap in HSE06 is 2.20 eV, and without phonons nothing is absorbed between the two.", "The transition across r²SCAN's least direct gap, at the zone-boundary point k = (0, 0.5, 0), is forbidden or nearly so: its Kane energy 2|p|²/m is under 0.01 eV. No transition at that point up to 3.0 eV higher has a mean Kane energy of 1 eV.", "Some polarisation reaches 1 per μm at 2.24 eV, and at 2.52 eV all of them do, a spread of 0.28 eV. The first polarisation lies at 22° from b and the last at 60° from b, 82° apart.", "Up to 9 eV, the mean ε₂, smoothed by 0.1 eV, has 5 peaks, of which the lowest in energy and the most prominent are 11 at 2.7 eV, 1.5 at 3.2 eV, 2.1 at 4.2 eV and 1.1 at 5.3 eV.", "The mean index rises by 0.5477 from 656 to 486 nm, for an Abbe number of 3.0, which doesn't count, since the crystal absorbs at or near those wavelengths.", "Sunlight (AM1.5G) offers 10.6 mA/cm² above the band gap of 2.20 eV, of which a film 500 nm thick on a mirror, with no reflection at its front, absorbs 9.9. With only the radiative loss of a perfect absorber with that gap, a film's efficiency would be 17.3%.", "If this gap lies between the filled and the empty d levels of Cu, HSE06 may overstate it, since in pyrite it sets such levels over 1 eV farther apart than GW does (Zhang and Jiang, 2021, Front. Chem. 9, 747972). The onsets would then be too high, and the index too low.", "In hindsight, the test on AgO probably shows no error of HSE06's.", "The remaining notes are on the crystal's structure and ground state.", "The crystal's relaxation moved far from the starting structure."], "on_the_method": {"known_error": "In our test on pyrite, in which so large a shift was set by d levels, this method put the edge of absorption over 1 eV too high."}}, "run_times": {"this_property": ["HSE06 single point with band energies (12 atoms, 90 k-points, bands at 7 k-points): 21 s on 16 vCPUs (AMD EPYC).", "r²SCAN single point with independent-particle optics (12 atoms, 105 k-points, 83 bands, k·p interpolation between the k-points): 35 s on 4 vCPUs (AMD EPYC).", "r²SCAN single point with independent-particle optics (12 atoms, 105 k-points, 1 k-point for the optics, 17 empty bands): 17 s on 4 vCPUs (AMD EPYC).", "Together these used 9.1 vCPU-minutes."]}}